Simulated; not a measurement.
{"formula": "Sb2Te2Se", "space_group": "R-3m", "property": "phonon spectrum", "method": {"name": "harmonic phonons by finite displacements in r²SCAN+rVV10", "program": "The DFT code for the forces and phonopy 4.13 for the interpolation, with our own scripts for the force constants and sums", "known_error": "In our tests of r²SCAN on insulators without moments, the highest optical frequency at Γ, without any longitudinal shift, was typically 1.3% from the measured one (91 crystals) and the entropy at 298 K 1.2% (62), with nine in ten within about 6 and 4%, but one soft polar mode was 30% too low."}, "notes": ["The force constants are from frozen waves at 4 distinct wavevectors, on a superlattice that is at least 8 Å across. The softest waves were calculated again with more k-points.", "The band gap in r²SCAN+rVV10 is too small for Born charges, so the LO–TO splitting is left out near Γ, and the top of each band of modes may be too low. So may the highest frequency, and any gap between the bands may be too wide or not be real.", "The sums over the modes are given whether or not the crystal survives to each temperature, and leave out anharmonicity and thermal expansion.", "Its gap is so narrow that its electrons were smeared as a metal's are.", "An instability between the calculated wavevectors could be missed, as could a weak one to a uniform strain.", "The Debye temperature is that of a Debye spectrum with the same mean frequency, and can lie far from the usual one, which rests on the sound waves.", "The dispersion's lines are in the reciprocal axes of the conventional cell, and run from Γ up to the wave that doubles the primitive cell. A point with * is interpolated, which is least sure for the lowest branches, and can make a real mode imaginary. On a superlattice under 10 Å across, a low mode with * can be off by half or more, as one was in our test of HfVGe. Without the LO–TO splitting, its longitudinal modes may be too low at ζ = 0, and any interpolated point is less sure.", "Wavevectors q are in the reciprocal axes of the conventional cell.", "The values leave out spin–orbit coupling.", "The remaining notes are on the crystal's structure and ground state.", "The ground state's two gaps alone don't show whether spin–orbit coupling has inverted the bands.", "Without spin–orbit coupling, a narrow gap in r²SCAN+rVV10 of a compound of Sb, Te, Hg or Tl can be too wide as well as too narrow.", "With spin–orbit coupling a gap in r²SCAN+rVV10 is usually too narrow, unless the bands are inverted, so it needn't be nearer the real one than the gap without."], "caution": "Some of these results are doubtful; see the notes after them.", "values": {"has_imaginary_modes": false, "highest_frequency_cm-1": 186, "optical_frequencies_at_gamma_cm-1": [44, 44, 70, 75, 75, 119, 119, 122, 122, 135, 167, 184], "frequencies_at_zone_boundary_cm-1": {"q = (0, 0, 3/2)": [16, 16, 26, 42, 42, 64, 90, 90, 116, 116, 123, 123, 140, 182, 185], "q = (1/2, 0, 1/2)": [44, 54, 60, 63, 74, 75, 82, 83, 108, 113, 114, 119, 127, 141, 167], "q = (0, 1/2, 1)": [46, 56, 57, 61, 75, 79, 82, 84, 104, 115, 115, 120, 128, 143, 167]}, "dispersion_cm-1": {"(ζ, 0, 0)": {"ζ = 0": [0, 0, 0, 44, 44, 70, 75, 75, 119, 119, 122, 122, 135, 167, 184], "ζ = 3/8*": [39, 49, 54, 58, 72, 85, 88, 97, 105, 110, 116, 121, 124, 143, 162], "ζ = 3/4*": [35, 48, 48, 51, 66, 79, 100, 103, 109, 113, 116, 119, 132, 157, 161], "ζ = 9/8*": [25, 29, 40, 46, 51, 63, 90, 99, 114, 118, 119, 120, 135, 171, 178], "ζ = 3/2": [46, 56, 57, 61, 75, 79, 82, 84, 104, 115, 115, 120, 128, 143, 167]}, "(ζ, ζ, 0)": {"ζ = 0": [0, 0, 0, 44, 44, 70, 75, 75, 119, 119, 122, 122, 135, 167, 184], "ζ = 1/6*": [33, 44, 55, 57, 70, 81, 100, 104, 105, 108, 114, 124, 125, 149, 152], "ζ = 1/4*": [43, 46, 65, 69, 76, 87, 97, 102, 107, 108, 112, 118, 122, 142, 145], "ζ = 1/3*": [47, 48, 66, 66, 86, 94, 105, 105, 106, 108, 111, 112, 121, 138, 138], "ζ = 1/2": [46, 56, 57, 61, 75, 79, 82, 84, 104, 115, 115, 120, 128, 143, 167]}, "(0, 0, ζ)": {"ζ = 0": [0, 0, 0, 44, 44, 70, 75, 75, 119, 119, 122, 122, 135, 167, 184], "ζ = 3/8*": [6, 6, 10, 44, 44, 69, 77, 77, 118, 118, 123, 123, 136, 169, 185], "ζ = 3/4*": [11, 11, 18, 43, 43, 67, 82, 82, 118, 118, 123, 123, 138, 174, 186], "ζ = 9/8*": [15, 15, 24, 43, 43, 65, 87, 87, 116, 116, 123, 123, 139, 179, 186], "ζ = 3/2": [16, 16, 26, 42, 42, 64, 90, 90, 116, 116, 123, 123, 140, 182, 185]}}, "density_of_states": {"bin_width_cm-1": 10, "percent_of_modes": [0, 0, 1, 3, 9, 8, 8, 5, 7, 6, 12, 17, 7, 3, 4, 4, 3, 1, 0]}, "mean_frequency_cm-1": 95, "mean_frequency_by_element_cm-1": {"Sb": 92, "Te": 93, "Se": 108}, "debye_temperature_of_the_mean_frequency_K": 183, "widest_gap_cm-1": 0, "zero_point_energy_meV_per_atom": 17.7, "vibrational_free_energy_meV_per_atom": {"50 K": 16, "100 K": 8, "200 K": -23, "298 K": -66, "600 K": -242, "1000 K": -536}, "vibrational_entropy_J_per_K_mol_atoms": {"50 K": 8.9, "100 K": 21.3, "200 K": 37.1, "298 K": 46.7, "600 K": 64.0, "1000 K": 76.7}, "isochoric_heat_capacity_J_per_K_mol_atoms": {"50 K": 14.0, "100 K": 21.1, "200 K": 23.9, "298 K": 24.4, "600 K": 24.8, "1000 K": 24.9}, "isochoric_specific_heat_at_298_K_J_per_g_K": 0.212, "mean_on_site_force_constant_N_per_m": {"Sb": 73, "Te": 74, "Se": 57}, "rms_displacement_along_one_axis_at_298_K_Å": {"Sb": 0.126, "Te": 0.115, "Se": 0.108}, "rms_displacement_along_one_axis_at_0_K_Å": {"Sb": 0.044, "Te": 0.042, "Se": 0.046}, "rms_displacement_by_axis_at_298_K_Å": {"Sb": {"c": 0.152, "perpendicular to c": 0.111}, "Te": {"c": 0.134, "perpendicular to c": 0.105}, "Se": {"c": 0.118, "perpendicular to c": 0.103}}}, "measured": ["Measured: highest zone-centre phonon 168 cm⁻¹ (rhombohedral tetradymite-type, 300 K, polarised micro-Raman)."], "structure": {"cell": {"a": 4.199, "c": 30.501}, "sites": [["Sb", "6c", 0, 0, 0.3919], ["Te", "6c", 0, 0, 0.218], ["Se", "3a", 0, 0, 0]], "relaxed_in": "r²SCAN+rVV10", "starting_structure": "a measured one from the Crystallography Open Database"}, "ground_state": {"method": "r²SCAN+rVV10", "program": "dft", "energy_above_hull_meV_per_atom": 0, "magnetic_order": "none"}, "notes_on_the_results": {"notes": ["The zone's boundary is listed only where a wave doubles the cell. The softest mode there has 51% of its kinetic energy on Sb, 38% on Te and 11% on Se, and moves the atoms mostly perpendicular to c. Sb moves furthest.", "The spectrum has no gap wider than 6 cm⁻¹.", "The displacements are rough, since they rest on long waves that slide layers, chains or molecules past one another.", "The remaining notes are on the crystal's structure and ground state.", "Learned potentials relaxed some other structures of this formula and put them higher, and DFT didn't calculate them, so one may still be lower."]}, "run_times": {"this_property": ["r²SCAN+rVV10 single point (5 atoms, 784 k-points): 29 s on 4 vCPUs (AMD EPYC).", "r²SCAN+rVV10 single point, 26 runs: from 15 s (5 atoms, 1,600 k-points) to 3.9 min (10 atoms, 800 k-points) on 16 vCPUs, summing to 34 min.", "phonopy, phonon spectrum and thermal properties from given force constants (5 atoms): 2 s on 4 vCPUs (Intel Xeon).", "phonopy, phonon density of states from given force constants (5 atoms): 2 s on 4 vCPUs (Intel Xeon).", "phonopy, phonon dispersion from given force constants (5 atoms): 2 s on 4 vCPUs (Intel Xeon).", "Together these used 9.0 vCPU-hours."]}}